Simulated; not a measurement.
{"material": "amorphous As₃₇Ge₃₂Te₃₁", "family": "selector and phase-change alloys", "design": {"base": "Ge", "second": "As", "second_percent": 37, "third": "Te", "third_percent": 31, "fourth": null, "fourth_percent": 0}, "nominal_atomic_percent": {"As": 37.0, "Ge": 32.0, "Te": 31.0}, "method": "One cell of this glass, which learned potentials quenched from the melt and DFT then relaxed. One cell's values scatter about the glass's. The melts were cooled under a load, which was chosen to bring six trial glasses near their measured densities. So fast a quench leaves more disorder than a real glass has, and the composition may really crystallise or unmix. VASP then calculated the cells in r²SCAN+rVV10 at one k-point, without spin. A cell counts as relaxed if no force is over 0.15 eV/Å. A learned potential proposes how the ions follow a strain or a field, and directions in which it slides are pinned. That can leave one cell's modulus a fifth too high. The moduli are Voigt's averages, an upper bound. Neighbours are counted within 0.4 Å of the sum of their covalent radii but not across four-membered rings, and their means are over the atoms. The mean bond length averages each kind of bond's median. The formation energy is from the elements' crystals and molecules, whose runs had their own cutoff and k-meshes, with no correction. The electrons' responses are plain r²SCAN's. The spectrum is of independent electrons on a finer mesh, with the empty bands raised by HSE06's shift. Tauc's line is fitted where α is 100,000 to 400,000 per cm. The index is at 1550 nm, from that spectrum alone. The index leaves out the defects' absorption, below the Tauc gap or under 0.25 eV in r²SCAN. A nearly gapless cell's index can be a fifth from the others'.", "check_against_measurements": {"summary": "Against measurements on chalcogenide films and glasses, this method's mean error, and its root-mean-square error in a change, were: density 3% low and 4% (32 cases, and 1 with no value); Young's modulus 14% low and 20% (32 cases); index 7% high and 11% (18 cases); dielectric constant κ 4% high and 24% (8 cases, and 2 with no value); Tauc gap 22% low and 29% (27 cases). Over amorphous materials of all sorts, they were 1% high and 2% for 50 bond lengths, and 1% high and 13% for 53 coordination numbers. Between like materials the Tauc gap did no better than predicting no change. There were too few cases to judge dielectric constant κ. No formation energy or thermal conductivity was compared.", "properties": {"density": {"bar": "met", "least_change_taken_as_resolved": "10%"}, "Young's modulus": {"bar": "missed, with an error in a change of 20%, against a bar of 13% and 44% for predicting no change", "least_change_taken_as_resolved": "22%"}, "refractive index": {"bar": "missed, with an error in a change of 11%, against a bar of 3.5% and 22% for predicting no change", "least_change_taken_as_resolved": "13%"}, "mean bond length": {"bar": "missed, with an error in a change of 2.7% among films, against a bar of 2% and 22% for predicting no change", "least_change_taken_as_resolved": "4%"}, "mean coordination number": {"bar": "missed, with an error in a change of 13% (15% among films), against a bar of 10% and 69% for predicting no change", "least_change_taken_as_resolved": "17%"}}, "failed": {"Tauc gap, between like materials": "an error in a change of 29%, against a bar of 9% and 24% for predicting no change"}}, "atoms_in_the_cell": {"As": 38, "Ge": 33, "Te": 32}, "density_g_per_cm3": 5.228, "youngs_modulus_gpa": 31.822, "mean_coordination": 3.049, "mean_bond_length_angstrom": 2.563, "formation_energy_ev_per_atom": 0.093, "bulk_modulus_gpa": 21.697, "shear_modulus_gpa": 12.673, "failures": [], "structure_from_the_learned_potential": {"cubic_cell_side_angstrom": 14.38, "positions_angstrom": {"As": [[2.719, 9.666, 1.484], [4.976, 2.592, 2.005], [9.997, 3.95, 2.889], [4.059, 11.607, 0.746], [9.82, 13.416, 5.619], [2.406, 7.321, 4.219], [5.046, 10.728, 12.978], [7.363, 1.628, 3.75], [13.67, 3.919, 1.679], [13.263, 11.145, 5.963], [7.435, 10.753, 13.802], [5.784, 2.395, 8.727], [2.876, 2.714, 0.784], [0.081, 13.964, 9.451], [3.672, 14.361, 3.167], [10.284, 13.366, 2.002], [12.816, 2.302, 3.43], [4.32, 2.114, 4.334], [0.354, 9.585, 7.213], [13.573, 7.474, 6.651], [9.753, 12.123, 7.738], [7.449, 11.265, 7.484], [10.033, 8.583, 13.803], [10.827, 11.231, 11.12], [13.866, 12.471, 13.255], [11.392, 2.108, 7.645], [10.512, 0.77, 9.535], [11.771, 11.158, 13.407], [11.854, 0.365, 5.969], [1.499, 0.448, 1.969], [7.733, 4.105, 3.849], [1.049, 9.637, 14.009], [14.295, 7.526, 0.345], [12.705, 10.385, 9.834], [7.41, 9.427, 10.82], [4.682, 8.377, 13.609], [9.615, 2.632, 10.826], [9.297, 3.012, 6.738]], "Ge": [[14.336, 11.963, 10.858], [11.344, 4.519, 10.67], [12.356, 0.361, 1.748], [12.747, 0.974, 10.455], [7.629, 10.626, 5.124], [2.486, 8.282, 12.419], [6.285, 10.955, 1.597], [10.442, 13.176, 13.935], [2.15, 9.438, 5.501], [8.037, 13.05, 13.151], [2.615, 5.522, 5.869], [3.548, 3.392, 12.713], [13.511, 13.321, 7.207], [10.986, 10.296, 6.604], [5.765, 1.282, 10.945], [8.683, 0.858, 1.802], [7.819, 8.968, 8.386], [2.185, 3.184, 5.017], [5.942, 5.421, 11.095], [12.957, 5.554, 3.366], [6.836, 7.225, 6.708], [14.331, 7.334, 4.288], [10.734, 7.061, 9.974], [9.748, 8.974, 11.391], [0.979, 0.11, 6.001], [6.502, 7.54, 12.182], [1.919, 8.922, 10.076], [8.278, 0.936, 5.979], [8.154, 3.136, 8.899], [1.48, 10.789, 3.413], [12.235, 7.485, 13.319], [10.151, 8.201, 7.798], [0.649, 1.511, 3.994]], "Te": [[12.781, 4.145, 5.531], [1.788, 4.625, 2.136], [6.147, 0.211, 7.342], [14.073, 12.943, 2.802], [2.486, 11.45, 10.656], [11.875, 4.915, 13.223], [12.512, 0.531, 13.146], [2.069, 1.998, 7.432], [7.803, 5.685, 9.286], [6.97, 8.475, 2.077], [9.735, 2.878, 0.519], [3.528, 5.289, 10.286], [13.211, 7.93, 10.8], [1.272, 6.034, 12.965], [8.453, 6.49, 13.61], [3.372, 0.854, 11.83], [6.716, 12.545, 3.643], [13.472, 9.426, 3.077], [6.383, 3.302, 12.685], [0.936, 5.951, 7.862], [9.967, 9.978, 4.215], [6.621, 0.205, 0.287], [10.691, 6.439, 2.44], [5.777, 8.787, 4.613], [13.704, 3.346, 10.16], [7.298, 13.508, 10.714], [4.153, 10.219, 7.043], [5.13, 5.122, 6.489], [9.305, 6.48, 6.041], [5.986, 4.998, 2.064], [4.19, 8.09, 8.999], [2.993, 12.98, 5.262]]}}, "structure_relaxed_by_dft": {"cubic_cell_side_angstrom": 14.362, "positions_angstrom": {"As": [[2.724, 9.706, 1.403], [4.933, 2.558, 1.922], [9.95, 4.026, 2.854], [4.015, 11.674, 0.626], [9.889, 13.415, 5.584], [2.39, 7.277, 4.2], [5.163, 10.82, 12.881], [7.354, 1.696, 3.764], [13.482, 3.796, 1.779], [13.266, 11.113, 5.849], [7.536, 10.799, 13.846], [5.726, 2.334, 8.748], [2.802, 2.609, 0.763], [0.094, 13.938, 9.621], [3.517, 14.323, 3.014], [10.168, 13.409, 1.926], [12.69, 2.315, 3.685], [4.27, 2.004, 4.233], [0.412, 9.557, 7.121], [13.567, 7.461, 6.666], [9.782, 12.119, 7.698], [7.48, 11.234, 7.467], [9.951, 8.59, 13.726], [10.984, 11.134, 11.112], [14.13, 11.933, 13.387], [11.358, 2.011, 7.839], [10.454, 0.702, 9.745], [11.817, 11.091, 13.472], [11.909, 0.364, 6.126], [1.296, 0.484, 2.028], [7.693, 4.162, 3.894], [1.079, 9.701, 13.903], [14.264, 7.664, 0.364], [12.845, 10.302, 9.797], [7.456, 9.426, 10.688], [4.689, 8.491, 13.502], [9.539, 2.625, 10.93], [9.347, 2.933, 6.83]], "Ge": [[0.106, 11.836, 10.911], [11.321, 4.507, 10.749], [12.145, 0.513, 1.875], [12.715, 0.943, 10.666], [7.609, 10.635, 5.097], [2.557, 8.37, 12.196], [6.231, 11.031, 1.558], [10.624, 13.289, 13.837], [2.19, 9.47, 5.378], [8.123, 13.097, 13.129], [2.636, 5.495, 5.85], [3.434, 3.25, 12.626], [13.542, 13.201, 7.349], [11.017, 10.282, 6.519], [5.738, 1.178, 10.958], [8.619, 0.958, 1.754], [7.934, 8.929, 8.308], [2.211, 3.133, 5.059], [5.833, 5.416, 11.021], [12.869, 5.59, 3.363], [6.893, 7.146, 6.733], [14.32, 7.313, 4.306], [10.877, 7.032, 9.937], [9.772, 8.922, 11.301], [1.039, 0.041, 6.13], [6.444, 7.575, 12.022], [1.97, 8.939, 9.805], [8.296, 0.929, 5.961], [8.113, 3.081, 8.943], [1.47, 10.912, 3.366], [12.231, 7.54, 13.262], [10.28, 8.151, 7.74], [0.572, 1.485, 4.156]], "Te": [[12.644, 4.247, 5.582], [1.641, 4.508, 2.131], [6.082, 0.243, 7.246], [13.768, 13.003, 2.78], [2.636, 11.446, 10.468], [11.951, 4.946, 13.279], [12.522, 0.798, 13.318], [2.135, 1.968, 7.517], [7.775, 5.647, 9.258], [6.895, 8.533, 2.057], [9.502, 3.047, 0.494], [3.388, 5.364, 10.223], [13.358, 7.86, 10.742], [1.379, 6.177, 13.046], [8.356, 6.515, 13.516], [3.445, 0.571, 11.999], [6.589, 12.544, 3.666], [13.411, 9.446, 3.176], [6.264, 3.307, 12.637], [0.876, 5.827, 7.828], [9.926, 9.953, 4.157], [6.595, 0.254, 0.224], [10.634, 6.533, 2.365], [5.775, 8.772, 4.666], [13.668, 3.342, 10.22], [7.289, 13.399, 10.683], [4.142, 10.275, 6.98], [5.181, 5.07, 6.422], [9.345, 6.468, 5.971], [5.903, 4.973, 2.082], [4.171, 7.9, 8.759], [3.07, 12.958, 5.2]]}}, "run_times": ["melt and quench on a learned NEP in LAMMPS, and an anneal on PET-MAD-S 1.6, 6 runs (97 to 103 atoms): 855 to 1,294 s each on 4 vCPUs (AMD EPYC).", "r²SCAN+rVV10 relaxation in VASP, 6 runs (97 to 103 atoms): 460 to 2,502 s each on 16 vCPUs (AMD EPYC, Intel Xeon).", "r²SCAN response to a field in VASP, 4 runs (97 to 103 atoms): 1,458 to 4,630 s each on 16 vCPUs (AMD EPYC, Intel Xeon).", "r²SCAN+rVV10 force constants in VASP, 4 runs (97 to 103 atoms): 413 to 807 s each on 16 vCPUs (AMD EPYC, Intel Xeon).", "r²SCAN+rVV10 elastic constants in VASP, 6 runs (97 to 103 atoms): 541 to 870 s each on 16 vCPUs (AMD EPYC, Intel Xeon).", "HSE06 levels in VASP, 4 runs (97 to 103 atoms): 185 to 278 s each on 16 vCPUs (AMD EPYC).", "r²SCAN optical spectrum in VASP, 4 runs (97 to 103 atoms): 397 to 654 s each on 16 vCPUs (AMD EPYC, Intel Xeon)."]}